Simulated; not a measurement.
{"formula": "TiCo6Ge6", "space_group": "P6/mmm", "property": "dilute substitutional solute", "of": {"solute": "Sr"}, "method": {"name": "r²SCAN supercell, relaxed in a fixed cell and corrected for its strain", "program": "dft", "known_error": "In pure non-magnetic metals, plain r²SCAN missed 22 measured heats of solution by 0.13 eV on average and up to 0.5, 32 changes of volume by 0.6 Å³ and up to 3.8, with transition metals' the worst, and 18 bindings with a vacancy by 0.07 eV and up to 0.2, and all three heats at saturation were 0.3 to 0.7 eV too high; no compound was checked; no magnet was checked in this functional."}, "notes": ["One atom of Sr took the place of one of Ti or Ge or Co in an antiferromagnetic supercell of 104 atoms that repeats every 9.9 Å, and the atoms were relaxed in the fixed cell. Each of five unlike sites was calculated.", "An element's sites are numbered in the order in which the structure lists them.", "The remaining notes are on the crystal's structure and ground state.", "r²SCAN puts the magnetic metals Cr, Fe and Co too low in energy beside many of their compounds, so one that has been made can seem unstable, most of all where that element is among its competing phases.", "r²SCAN can give a metal moments that are too large, or that the real one lacks, and can choose the wrong order."], "caution": "Some of these results are doubtful; see the notes after them.", "structure": {"cell": {"a": 4.973, "c": 7.639}, "sites": [["Ti", "1a", 0, 0, 0], ["Co", "6i", 0.5, 0, 0.2489], ["Ge", "2c", "1/3", "2/3", 0], ["Ge", "2d", "1/3", "2/3", 0.5], ["Ge", "2e", 0, 0, 0.335]], "relaxed_in": "r²SCAN", "starting_structure": "a calculated one from the Materials Project"}, "values": {"heat_of_solution_from_its_element_eV": null, "heat_of_solution_at_saturation_eV": null, "change_of_volume_Å3_per_solute_atom": null}, "ground_state": {"method": "r²SCAN", "program": "dft", "energy_above_hull_meV_per_atom": 76, "magnetic_order": "antiferromagnetic", "kind_of_order_is_decided_in_this_method": false}, "notes_on_the_results": {"notes": ["With the Sr on Ti, a check fails. It changes the moments of atoms over 5.1 Å away by up to 0.5 μB, so the supercell has left the crystal's magnetic state. So the numbers below are only as calculated, and none counts as a value.", "Its heat of solution on Ti is −0.27 eV, counted from fcc Sr (space group Fm-3m, ferromagnetic in r²SCAN, unlike the real metal; the moments lower that metal by about 8 meV per Sr atom), so dissolving it gives off heat. By these energies the host lies above a mixture of other phases, and so can't grow in equilibrium. The conditions that those would set stand in for its growth, with a chemical potential, counted from the element at 0 K, of −1.60 eV for Ti. The heat would be 2.14 eV on Ge3, 3.37 eV on Ge2, 4.18 eV on Co and 4.95 eV on Ge1. At saturation the heat on Ti is 1.44 eV, with chemical potentials, counted from the elements at 0 K, of −1.72 eV for Sr and −1.60 eV for Ti, in equilibrium with elemental Ge, solid CoGe (structure by analogy), solid Co₂TiGe from the Materials Project and solid SrGe₂ from the Materials Project. That heat depends on how stable solid CoGe really is, for which only a predicted structure was used. The higher the heat at saturation, the less dissolves. The host lies 76 meV per atom above its competing phases of other formulas, and is taken as level with them for the chemical potentials, which is a convention: setting them by the host and some of those phases could move a heat by many times that much.", "With the Sr on Ti, relaxing moves the nearest atoms: 8 Ge by 0.11 Å outwards on average. The Sr stays on the site, and as nearest neighbours has 8 Ge at 2.72 to 2.96 Å and 12 Co at 3.16 Å. By the cell's stress and the host's bulk modulus, each atom of Sr would swell the crystal by 12.1 Å³, or 96% of a mean atom's volume. For the fixed cell's strain, 0.04 eV has been taken off its energy there. For a large misfit, larger cells changed the heats by up to 0.2 eV in our three tests, and may change them by more. The Sr itself has next to no moment. The cell has a net moment of 0.16 μB.", "On Ge2 the Sr would change the volume by +14.6 Å³, and has 6 Co at 2.60 Å and 3 Ge at 2.94 Å.", "With the Sr on Ge3, a check fails. The crystal itself has a lower form, into which the defect lets it relax. With the atom put back, the supercell of 104 atoms relaxes to 3 meV per atom under the crystal, or 0.35 eV in all. There Co has moved furthest, by 0.13 Å, and to within 0.1 Å the space group is P-31m. In a metal, so small a gain may come from the sampling of k-points. It changes the moments of atoms over 5.1 Å away by up to 1.1 μB, so the supercell has left the crystal's magnetic state. With the Sr on Co, a check fails. It changes the moments of atoms over 5.1 Å away by up to 0.5 μB, so the supercell has left the crystal's magnetic state. With the Sr on Ge1, a check fails. The crystal itself has a lower form, into which the defect lets it relax. With the atom put back, the supercell of 104 atoms relaxes to 3 meV per atom under the crystal, or 0.35 eV in all. There Co has moved furthest, by 0.13 Å, and to within 0.1 Å the space group is P-31m. In a metal, so small a gain may come from the sampling of k-points. That bears only on a much dearer site's figure.", "No site between the atoms was calculated. Each cell was relaxed again after the Sr had been pushed 0.3 Å off its place, so that no symmetry could hold it. That lowered the cell's energy by 0.22 eV for the lone Sr on Ge3 and 0.33 eV for the lone Sr on Ge1, and the results above are for those forms. That relaxation also gained 0.05 eV for the lone Sr on Co, but a later run or check failed there, so the results above leave that out. A lower form may still have been missed. Zero-point motion and the entropy of vibrations are left out.", "The remaining notes are on the crystal's structure and ground state.", "The magnetic order is undecided, since the lowest states are too close to rank with confidence."]}, "run_times": {"this_property": ["Choice of a supercell: 1 s on 16 vCPUs (AMD EPYC).", "r²SCAN single point, 7 runs (spin-polarised): from 26 s (26 atoms, 576 k-points) to 36 min (104 atoms, 144 k-points) on 16 vCPUs, summing to 74 min.", "r²SCAN single point, 7 runs (104 atoms, 144 k-points, spin-polarised): 22 to 55 min each on 32 vCPUs (Intel Xeon), summing to 4.8 h.", "r²SCAN relaxation in a fixed cell, 18 runs (104 atoms, 18 k-points, spin-polarised): from 1.7 min (6 steps) to 36 min (10 steps) on 16 vCPUs, summing to 4.4 h.", "Together these used 244 vCPU-hours.", "Its runs, timed or not, include those on the perfect crystal, but not any shared ones behind its elements' energies and its competing phases."]}}